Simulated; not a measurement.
{"material": "amorphous Ga₂Hf₂O₇ on InGaAs₂", "family": "amorphous insulators on silicon, germanium and other cubic channels", "design": {"channel": "InGaAs2", "host": "Ga", "guest": "Hf", "share": 0.5, "nitrogen": 0}, "what": "one periodic stack of amorphous Ga₂Hf₂O₇ and InGaAs₂(001), with two interfaces", "formula": "Ga52Hf28In24As40O110", "method": "A stack is periodic, with two abrupt interfaces on InGaAs₂(001), and has no native oxide, interlayer, hydrogen or fixed charge. Both of the channel's faces end in Ga and In. The insulator has just enough extra anions to take the electrons of the faces' cut bonds. The channel is an unstrained, ordered cell of eight atoms, and not a random alloy. The insulator was melted and quenched between the faces by the learned potential PET-MAD, with every mass set to 25 u, under restraints that keep the channel whole, its back bonds free of anions, the anions apart and the film unpolarised. Then r²SCAN relaxed it for up to about eight steps at one k-point, with the channel's inner planes held, and lined up the two sides by the potentials at their atoms. The insulator's edges are medians over 6 cells of the glass alone, which PET-MAD quenched and r²SCAN relaxed. They are from PBE0 with 1/ε∞ of exact exchange, in one snapshot of PET-MAD's zero-point and 300 K vibrations. The channel's edges are HSE06's at r²SCAN's lattice, with the valence edge raised as spin–orbit coupling raises r²SCAN's. The code is our DFT code, but for the channel's lattice and spin–orbit shift and the glass's ε∞, which are VASP's.", "check_against_measurements": {"summary": "This method failed its check, against internal photoemission from one group on 12 channels and photoemission from seven groups on silicon. Between channels, a change in the insulator's conduction edge over the channel's valence edge was 0.68 eV off (root mean square), where 0.5 was allowed and predicting no change gives 0.70. A change of insulator was 0.69 eV off for electrons, against 0.64, and 0.87 for holes, against 0.92. Without silica, both were about twice as far off as predicting no change. Against internal photoemission, the conduction edges of insulators other than silica lay 0.5 eV too low on silicon, on average, and 0.5 eV too high on germanium. Barriers for holes were 0.7 eV too high on average, and Al₂O₃'s and HfO₂'s on silicon 0.9 to 2.3 eV too high. Nine of the alloy channels weren't compared, SiGe among them. The channel's gap, which the barrier for electrons subtracts, is unchecked, as are the density, the permittivity and the bonds.", "properties": {}}, "caveats": ["The potential feels no long-range field, and it sets where the ions near the interface end up, and so the interface's dipole. Melting eight pairs again in r²SCAN moved their mean barriers by up to 0.7 eV, and the standard errors leave that out.", "A stack has a gap if r²SCAN gives it over 0.3 eV at its one k-point. The others are averaged in, and the mean is unsound if they are the majority.", "By our own rule, a cell is partly crystallised if its cations' strongest Bragg peak is over half a perfect crystal's. Glassy ones have 0.15 to 0.4 of it, and some lie between.", "The hybrid's gaps of these glasses can miss those of real films by about 2 eV either way. Silica's is 9.9 eV against a measured 8.9 (Afanas'ev and Stesmans, 2000)."], "against_photoemission": "This very pair wasn't compared. In the check's HfO₂ on InGaAs₂, the insulator's conduction edge over the channel's valence edge is within 0.1 eV of one group's measured value, and the barrier for holes is 0.55 eV above what follows from that group's gap of the insulator. This design may miss by another amount.", "this_stack": {"electron_barrier_ev": 2.431, "hole_barrier_ev": 2.645, "r2scan_gap_at_one_k_point_ev": 1.563}, "mean_of_all_stacks": {"electron_barrier_ev": 2.146, "hole_barrier_ev": 2.93, "percent_with_a_gap": 100.0}, "partly_crystallised": false, "strongest_bragg_peak_of_the_cations": 0.175, "mean_atom_of_the_channel_faces": {"bonds_to_insulator_anions": 2.25, "bonds_to_insulator_cations": 0.188, "bonds_along_the_face": 0.0, "share_with_under_four_bonds": 0.0}, "largest_force_left_ev_angstrom": 0.067, "quench_ps": 13.8, "structure_from_learned_potential": {"lattice_angstrom": [[11.782, 0.0, 0.0], [0.0, 11.782, 0.0], [0.0, 0.0, 32.795]], "sites_fractional": [["Ga", 0.9981, 0.0276, 0.4313], ["In", 0.2112, 0.2283, 0.4634], ["Ga", 0.9845, 0.4885, 0.4374], ["In", 0.2726, 0.7814, 0.4486], ["Ga", 0.5068, 0.9759, 0.4518], ["In", 0.7577, 0.2735, 0.453], ["Ga", 0.5052, 0.527, 0.4544], ["In", 0.7371, 0.7201, 0.4511], ["As", 0.1243, 0.3653, 0.4047], ["As", 0.3836, 0.1254, 0.4148], ["As", 0.1177, 0.8778, 0.4018], ["As", 0.3893, 0.6369, 0.4044], ["As", 0.6061, 0.3807, 0.4101], ["As", 0.8727, 0.1525, 0.397], ["As", 0.6208, 0.8622, 0.4038], ["As", 0.8805, 0.6287, 0.4], ["Ga", 0.0061, 0.2571, 0.356], ["In", 0.2591, 0.0081, 0.3609], ["Ga", 0.0028, 0.7518, 0.3576], ["In", 0.255, 0.5036, 0.3608], ["Ga", 0.4956, 0.2475, 0.3637], ["In", 0.7483, 0.9992, 0.3593], ["Ga", 0.5027, 0.7506, 0.3575], ["In", 0.7426, 0.4943, 0.3596], ["As", 0.1151, 0.125, 0.3143], ["As", 0.385, 0.375, 0.3143], ["As", 0.1151, 0.625, 0.3143], ["As", 0.385, 0.875, 0.3143], ["As", 0.6151, 0.125, 0.3143], ["As", 0.885, 0.375, 0.3143], ["As", 0.6151, 0.625, 0.3143], ["As", 0.885, 0.875, 0.3143], ["Ga", 0.0, 0.0, 0.2694], ["In", 0.25, 0.25, 0.2694], ["Ga", 0.0, 0.5, 0.2694], ["In", 0.25, 0.75, 0.2694], ["Ga", 0.5, 0.0, 0.2694], ["In", 0.75, 0.25, 0.2694], ["Ga", 0.5, 0.5, 0.2694], ["In", 0.75, 0.75, 0.2694], ["As", 0.1151, 0.375, 0.2245], ["As", 0.385, 0.125, 0.2245], ["As", 0.1151, 0.875, 0.2245], ["As", 0.385, 0.625, 0.2245], ["As", 0.6151, 0.375, 0.2245], ["As", 0.885, 0.125, 0.2245], ["As", 0.6151, 0.875, 0.2245], ["As", 0.885, 0.625, 0.2245], ["Ga", 0.0, 0.25, 0.1796], ["In", 0.25, 0.0, 0.1796], ["Ga", 0.0, 0.75, 0.1796], ["In", 0.25, 0.5, 0.1796], ["Ga", 0.5, 0.25, 0.1796], ["In", 0.75, 0.0, 0.1796], ["Ga", 0.5, 0.75, 0.1796], ["In", 0.75, 0.5, 0.1796], ["As", 0.1151, 0.125, 0.1347], ["As", 0.385, 0.375, 0.1347], ["As", 0.1151, 0.625, 0.1347], ["As", 0.385, 0.875, 0.1347], ["As", 0.6151, 0.125, 0.1347], ["As", 0.885, 0.375, 0.1347], ["As", 0.6151, 0.625, 0.1347], ["As", 0.885, 0.875, 0.1347], ["Ga", 0.0002, 0.9989, 0.09], ["In", 0.2524, 0.2463, 0.0898], ["Ga", 0.9987, 0.4969, 0.0898], ["In", 0.2556, 0.7433, 0.0907], ["Ga", 0.5023, 0.0037, 0.0907], ["In", 0.7523, 0.2468, 0.088], ["Ga", 0.5028, 0.4977, 0.0912], ["In", 0.7532, 0.7493, 0.0889], ["As", 0.1135, 0.3694, 0.0459], ["As", 0.3889, 0.1227, 0.044], ["As", 0.1193, 0.8703, 0.0485], ["As", 0.3889, 0.6175, 0.0466], ["As", 0.6158, 0.3781, 0.0445], ["As", 0.8865, 0.1165, 0.0418], ["As", 0.6219, 0.8866, 0.0461], ["As", 0.8844, 0.6182, 0.0426], ["Ga", 0.0327, 0.2206, 0.0026], ["In", 0.2624, 0.9815, 0.0036], ["Ga", 0.0303, 0.7271, 0.006], ["In", 0.2516, 0.4899, 0.003], ["Ga", 0.4728, 0.2752, 0.0025], ["In", 0.7553, 0.9921, 0.9936], ["Ga", 0.5017, 0.7553, 0.0086], ["In", 0.7301, 0.518, 0.996], ["O", 0.243, 0.6759, 0.4973], ["O", 0.2482, 0.2619, 0.7105], ["O", 0.9015, 0.2337, 0.7173], ["Ga", 0.6011, 0.971, 0.5887], ["O", 0.0844, 0.5828, 0.6352], ["Ga", 0.7634, 0.0237, 0.5008], ["O", 0.7114, 0.8561, 0.8002], ["O", 0.9615, 0.556, 0.5574], ["O", 0.2358, 0.0889, 0.8206], ["Ga", 0.6465, 0.959, 0.6881], ["Hf", 0.8855, 0.4186, 0.7002], ["O", 0.9487, 0.3629, 0.8686], ["O", 0.1082, 0.7182, 0.8789], ["Ga", 0.2186, 0.2493, 0.8238], ["O", 0.1758, 0.0301, 0.5554], ["Ga", 0.9884, 0.8659, 0.6228], ["O", 0.7094, 0.4617, 0.865], ["O", 0.4441, 0.1793, 0.6649], ["O", 0.0592, 0.3502, 0.5891], ["O", 0.7869, 0.7246, 0.5099], ["O", 0.9548, 0.9405, 0.7031], ["O", 0.4626, 0.8493, 0.8917], ["O", 0.1403, 0.8873, 0.6368], ["O", 0.4636, 0.9689, 0.813], ["O", 0.269, 0.9293, 0.745], ["O", 0.4767, 0.5103, 0.9145], ["O", 0.244, 0.1721, 0.6095], ["O", 0.6575, 0.3151, 0.7938], ["O", 0.2876, 0.8281, 0.5801], ["Ga", 0.3492, 0.8572, 0.9295], ["Hf", 0.2292, 0.7595, 0.7599], ["O", 0.371, 0.6827, 0.7517], ["O", 0.4015, 0.8566, 0.9827], ["O", 0.3981, 0.119, 0.7493], ["O", 0.0204, 0.5145, 0.915], ["Ga", 0.7305, 0.7567, 0.7551], ["Ga", 0.9304, 0.857, 0.92], ["O", 0.7631, 0.1823, 0.5061], ["O", 0.7348, 0.1199, 0.9494], ["O", 0.238, 0.3566, 0.8639], ["Hf", 0.1333, 0.9731, 0.7048], ["O", 0.9374, 0.5833, 0.7052], ["O", 0.6387, 0.6312, 0.7565], ["Hf", 0.0519, 0.0814, 0.814], ["O", 0.8955, 0.9844, 0.6268], ["O", 0.5025, 0.4869, 0.7875], ["Hf", 0.6018, 0.2558, 0.6703], ["O", 0.7091, 0.3835, 0.6922], ["O", 0.1257, 0.0994, 0.9891], ["Hf", 0.074, 0.2491, 0.7295], ["O", 0.2257, 0.467, 0.932], ["O", 0.6429, 0.5336, 0.5728], ["O", 0.0661, 0.1216, 0.6786], ["O", 0.6217, 0.6727, 0.983], ["O", 0.6169, 0.9913, 0.49], ["Hf", 0.2684, 0.992, 0.6057], ["O", 0.1478, 0.6312, 0.9895], ["O", 0.268, 0.3892, 0.6415], ["Hf", 0.438, 0.6584, 0.8823], ["Ga", 0.4944, 0.6433, 0.7793], ["O", 0.5002, 0.2427, 0.9463], ["Hf", 0.8791, 0.5095, 0.8776], ["Ga", 0.4078, 0.0456, 0.6996], ["O", 0.3251, 0.3258, 0.7908], ["O", 0.0697, 0.8318, 0.5085], ["O", 0.8543, 0.4636, 0.6334], ["Ga", 0.9543, 0.7726, 0.7101], ["O", 0.7897, 0.8553, 0.95], ["O", 0.2489, 0.2266, 0.9256], ["O", 0.3944, 0.8883, 0.4824], ["O", 0.0278, 0.3532, 0.6704], ["Ga", 0.6326, 0.3297, 0.8468], ["O", 0.8563, 0.9688, 0.5438], ["Ga", 0.6357, 0.5165, 0.9111], ["Ga", 0.3966, 0.4302, 0.8247], ["O", 0.6882, 0.3988, 0.948], ["Hf", 0.0191, 0.9881, 0.5187], ["Hf", 0.1454, 0.6321, 0.927], ["O", 0.2034, 0.6095, 0.5648], ["O", 0.7774, 0.7083, 0.5939], ["O", 0.7874, 0.5881, 0.9318], ["Hf", 0.663, 0.4834, 0.6285], ["Hf", 0.3658, 0.3543, 0.9178], ["O", 0.6615, 0.3008, 0.6149], ["Hf", 0.919, 0.6216, 0.6109], ["O", 0.1981, 0.8228, 0.8135], ["O", 0.907, 0.7588, 0.6549], ["O", 0.6811, 0.6218, 0.6612], ["Ga", 0.652, 0.2501, 0.9362], ["O", 0.4384, 0.9846, 0.5849], ["Hf", 0.044, 0.7558, 0.8273], ["Hf", 0.6413, 0.4327, 0.7534], ["O", 0.24, 0.967, 0.9361], ["O", 0.8108, 0.4661, 0.757], ["O", 0.0289, 0.751, 0.5856], ["Hf", 0.0819, 0.6724, 0.5257], ["Ga", 0.1198, 0.4314, 0.6361], ["O", 0.9312, 0.5957, 0.8295], ["Ga", 0.8549, 0.0808, 0.5848], ["Ga", 0.3836, 0.4855, 0.6233], ["Ga", 0.8378, 0.9143, 0.8281], ["O", 0.8962, 0.9779, 0.4707], ["O", 0.8686, 0.1921, 0.6283], ["O", 0.0266, 0.2547, 0.9465], ["O", 0.3736, 0.4555, 0.5678], ["Ga", 0.3393, 0.5777, 0.5305], ["O", 0.5101, 0.7253, 0.827], ["O", 0.5204, 0.3241, 0.7233], ["O", 0.3088, 0.7046, 0.921], ["O", 0.5066, 0.9354, 0.7054], ["O", 0.6135, 0.6793, 0.8971], ["O", 0.1135, 0.7943, 0.7133], ["O", 0.5101, 0.4307, 0.6476], ["Ga", 0.3839, 0.2732, 0.7428], ["O", 0.8336, 0.3374, 0.5582], ["O", 0.0233, 0.412, 0.7457], ["O", 0.7085, 0.9663, 0.8704], ["O", 0.9916, 0.1336, 0.558], ["O", 0.3983, 0.4683, 0.491], ["O", 0.3505, 0.565, 0.845], ["O", 0.7317, 0.8331, 0.705], ["O", 0.8875, 0.7315, 0.7599], ["O", 0.4568, 0.6806, 0.5406], ["Hf", 0.132, 0.1037, 0.9266], ["O", 0.6984, 0.2248, 0.8821], ["Ga", 0.7313, 0.7625, 0.6485], ["O", 0.0975, 0.0837, 0.4731], ["Ga", 0.9085, 0.3277, 0.6087], ["O", 0.3325, 0.6267, 0.6361], ["Ga", 0.6837, 0.2517, 0.5568], ["O", 0.8802, 0.0784, 0.8347], ["O", 0.8969, 0.8112, 0.8676], ["Ga", 0.2951, 0.2379, 0.6568], ["O", 0.0882, 0.0758, 0.7526], ["O", 0.5585, 0.2893, 0.5284], ["Hf", 0.2023, 0.7045, 0.6151], ["O", 0.0843, 0.2471, 0.7938], ["O", 0.6984, 0.1094, 0.6842], ["O", 0.3694, 0.3749, 0.9813], ["O", 0.5903, 0.8418, 0.5559], ["O", 0.0389, 0.5449, 0.4867], ["O", 0.9538, 0.0145, 0.918], ["O", 0.2943, 0.2446, 0.5223], ["Hf", 0.422, 0.844, 0.5416], ["Hf", 0.8065, 0.0885, 0.8899], ["O", 0.2797, 0.0214, 0.6688], ["O", 0.6914, 0.0952, 0.5779], ["O", 0.0201, 0.7627, 0.9505], ["O", 0.4771, 0.3379, 0.8628], ["Ga", 0.419, 0.3453, 0.5296], ["Ga", 0.7068, 0.7267, 0.9387], ["Hf", 0.147, 0.2097, 0.5587], ["Hf", 0.9609, 0.4098, 0.5231], ["Hf", 0.6562, 0.6801, 0.543], ["Ga", 0.3367, 0.015, 0.7868], ["O", 0.9902, 0.9145, 0.8069], ["O", 0.1015, 0.65, 0.7795], ["O", 0.6562, 0.8997, 0.6348], ["O", 0.6108, 0.6154, 0.4809], ["Hf", 0.0923, 0.3538, 0.9016], ["O", 0.0869, 0.3066, 0.51], ["Hf", 0.5662, 0.8796, 0.8427], ["O", 0.878, 0.4006, 0.4695], ["Hf", 0.8974, 0.0951, 0.6798], ["Hf", 0.959, 0.5574, 0.7674], ["O", 0.0868, 0.1674, 0.8707]]}, "structure_after_r2scan": {"lattice_angstrom": [[11.782, 0.0, 0.0], [0.0, 11.782, 0.0], [0.0, 0.0, 32.795]], "sites_fractional": [["Ga", 0.9941, 0.027, 0.4306], ["In", 0.2041, 0.2287, 0.4635], ["Ga", 0.9798, 0.4874, 0.4369], ["In", 0.2669, 0.7816, 0.4488], ["Ga", 0.5007, 0.9755, 0.4515], ["In", 0.7549, 0.2717, 0.4525], ["Ga", 0.5007, 0.5258, 0.4539], ["In", 0.7323, 0.7201, 0.4511], ["As", 0.1208, 0.365, 0.4046], ["As", 0.3801, 0.1275, 0.4152], ["As", 0.1138, 0.8769, 0.4015], ["As", 0.3862, 0.638, 0.4043], ["As", 0.6022, 0.3789, 0.4098], ["As", 0.8702, 0.1527, 0.3962], ["As", 0.6163, 0.8617, 0.4037], ["As", 0.8779, 0.6302, 0.4], ["Ga", 0.0056, 0.2567, 0.3557], ["In", 0.2581, 0.0073, 0.3614], ["Ga", 0.0012, 0.7505, 0.3573], ["In", 0.2535, 0.5025, 0.3613], ["Ga", 0.4938, 0.246, 0.3634], ["In", 0.7462, 0.997, 0.3597], ["Ga", 0.5009, 0.7493, 0.3573], ["In", 0.7413, 0.493, 0.3601], ["As", 0.1151, 0.125, 0.3143], ["As", 0.385, 0.375, 0.3143], ["As", 0.1151, 0.625, 0.3143], ["As", 0.385, 0.875, 0.3143], ["As", 0.6151, 0.125, 0.3143], ["As", 0.885, 0.375, 0.3143], ["As", 0.6151, 0.625, 0.3143], ["As", 0.885, 0.875, 0.3143], ["Ga", 0.0, 0.0, 0.2694], ["In", 0.25, 0.25, 0.2694], ["Ga", 0.0, 0.5, 0.2694], ["In", 0.25, 0.75, 0.2694], ["Ga", 0.5, 0.0, 0.2694], ["In", 0.75, 0.25, 0.2694], ["Ga", 0.5, 0.5, 0.2694], ["In", 0.75, 0.75, 0.2694], ["As", 0.1151, 0.375, 0.2245], ["As", 0.385, 0.125, 0.2245], ["As", 0.1151, 0.875, 0.2245], ["As", 0.385, 0.625, 0.2245], ["As", 0.6151, 0.375, 0.2245], ["As", 0.885, 0.125, 0.2245], ["As", 0.6151, 0.875, 0.2245], ["As", 0.885, 0.625, 0.2245], ["Ga", 0.0, 0.25, 0.1796], ["In", 0.25, 0.0, 0.1796], ["Ga", 0.0, 0.75, 0.1796], ["In", 0.25, 0.5, 0.1796], ["Ga", 0.5, 0.25, 0.1796], ["In", 0.75, 0.0, 0.1796], ["Ga", 0.5, 0.75, 0.1796], ["In", 0.75, 0.5, 0.1796], ["As", 0.1151, 0.125, 0.1347], ["As", 0.385, 0.375, 0.1347], ["As", 0.1151, 0.625, 0.1347], ["As", 0.385, 0.875, 0.1347], ["As", 0.6151, 0.125, 0.1347], ["As", 0.885, 0.375, 0.1347], ["As", 0.6151, 0.625, 0.1347], ["As", 0.885, 0.875, 0.1347], ["Ga", 0.9993, 0.0001, 0.09], ["In", 0.2511, 0.2477, 0.0895], ["Ga", 0.9979, 0.4982, 0.0897], ["In", 0.2544, 0.7444, 0.0906], ["Ga", 0.5014, 0.0042, 0.0906], ["In", 0.7511, 0.2477, 0.0879], ["Ga", 0.5019, 0.4984, 0.0908], ["In", 0.7526, 0.7495, 0.0887], ["As", 0.1107, 0.37, 0.0456], ["As", 0.3885, 0.1239, 0.0439], ["As", 0.1185, 0.8725, 0.0484], ["As", 0.3868, 0.6179, 0.0464], ["As", 0.6148, 0.3786, 0.0441], ["As", 0.8843, 0.1164, 0.0418], ["As", 0.6201, 0.8867, 0.0461], ["As", 0.8833, 0.6184, 0.0422], ["Ga", 0.03, 0.2199, 0.0024], ["In", 0.2611, 0.9837, 0.0032], ["Ga", 0.0288, 0.7295, 0.0062], ["In", 0.2484, 0.4911, 0.0024], ["Ga", 0.4709, 0.2767, 0.002], ["In", 0.7527, 0.9928, 0.9934], ["Ga", 0.4993, 0.7556, 0.0085], ["In", 0.728, 0.5196, 0.9954], ["O", 0.2348, 0.6713, 0.4957], ["O", 0.2404, 0.2616, 0.7101], ["O", 0.8941, 0.2332, 0.7165], ["Ga", 0.5956, 0.97, 0.5882], ["O", 0.0786, 0.5813, 0.6346], ["Ga", 0.7585, 0.0212, 0.4998], ["O", 0.7051, 0.856, 0.7999], ["O", 0.9558, 0.5549, 0.5572], ["O", 0.2289, 0.0859, 0.8195], ["Ga", 0.6402, 0.9582, 0.6873], ["Hf", 0.8769, 0.4172, 0.6996], ["O", 0.9443, 0.364, 0.8693], ["O", 0.0987, 0.72, 0.879], ["Ga", 0.2113, 0.2469, 0.8246], ["O", 0.17, 0.0295, 0.5544], ["Ga", 0.9821, 0.8644, 0.6223], ["O", 0.705, 0.4622, 0.8648], ["O", 0.4368, 0.1785, 0.6642], ["O", 0.0516, 0.349, 0.588], ["O", 0.7827, 0.7197, 0.51], ["O", 0.9458, 0.9414, 0.7023], ["O", 0.4572, 0.85, 0.8908], ["O", 0.1339, 0.8865, 0.6361], ["O", 0.4585, 0.9683, 0.8117], ["O", 0.2616, 0.9285, 0.744], ["O", 0.4717, 0.5118, 0.9142], ["O", 0.2366, 0.1709, 0.6088], ["O", 0.6505, 0.3156, 0.7933], ["O", 0.2828, 0.8272, 0.5798], ["Ga", 0.3457, 0.8584, 0.9291], ["Hf", 0.2204, 0.7591, 0.7595], ["O", 0.362, 0.6815, 0.7519], ["O", 0.3992, 0.857, 0.9822], ["O", 0.391, 0.1175, 0.7483], ["O", 0.0167, 0.5164, 0.915], ["Ga", 0.722, 0.7556, 0.755], ["Ga", 0.9265, 0.8576, 0.9196], ["O", 0.7553, 0.1794, 0.5052], ["O", 0.7314, 0.1212, 0.9495], ["O", 0.2336, 0.358, 0.8636], ["Hf", 0.1258, 0.973, 0.7041], ["O", 0.9293, 0.5808, 0.7043], ["O", 0.6297, 0.6305, 0.756], ["Hf", 0.0462, 0.0807, 0.8131], ["O", 0.892, 0.9847, 0.6257], ["O", 0.4937, 0.4856, 0.7873], ["Hf", 0.5937, 0.2557, 0.6694], ["O", 0.7005, 0.3829, 0.6912], ["O", 0.123, 0.0996, 0.989], ["Hf", 0.0663, 0.2493, 0.7291], ["O", 0.2221, 0.4681, 0.9322], ["O", 0.6311, 0.5322, 0.5721], ["O", 0.0587, 0.1215, 0.678], ["O", 0.6199, 0.6733, 0.9832], ["O", 0.6123, 0.9861, 0.4894], ["Hf", 0.2615, 0.9909, 0.6048], ["O", 0.1449, 0.6337, 0.9895], ["O", 0.2605, 0.3867, 0.6404], ["Hf", 0.4326, 0.6591, 0.8818], ["Ga", 0.4857, 0.6418, 0.7794], ["O", 0.4966, 0.2423, 0.9459], ["Hf", 0.8751, 0.5103, 0.8777], ["Ga", 0.4005, 0.0444, 0.6987], ["O", 0.3195, 0.321, 0.7913], ["O", 0.0659, 0.831, 0.5075], ["O", 0.8456, 0.4624, 0.6321], ["Ga", 0.9443, 0.7759, 0.7099], ["O", 0.7856, 0.8565, 0.9497], ["O", 0.2441, 0.2284, 0.9256], ["O", 0.3889, 0.8874, 0.482], ["O", 0.0198, 0.3526, 0.6696], ["Ga", 0.6275, 0.3305, 0.8464], ["O", 0.8507, 0.9667, 0.5428], ["Ga", 0.6305, 0.5177, 0.9107], ["Ga", 0.3882, 0.428, 0.8248], ["O", 0.6813, 0.4005, 0.9478], ["Hf", 0.0141, 0.9868, 0.5179], ["Hf", 0.1399, 0.6352, 0.927], ["O", 0.1969, 0.6107, 0.5641], ["O", 0.7698, 0.7035, 0.5937], ["O", 0.7848, 0.5892, 0.9316], ["Hf", 0.6547, 0.4833, 0.6277], ["Hf", 0.3629, 0.3545, 0.9176], ["O", 0.6552, 0.2999, 0.6139], ["Hf", 0.9133, 0.6196, 0.6107], ["O", 0.1905, 0.8217, 0.813], ["O", 0.8995, 0.7583, 0.6543], ["O", 0.6711, 0.621, 0.6607], ["Ga", 0.6487, 0.251, 0.9358], ["O", 0.4328, 0.9844, 0.5846], ["Hf", 0.0363, 0.7549, 0.8269], ["Hf", 0.6326, 0.4326, 0.7528], ["O", 0.2369, 0.9689, 0.9357], ["O", 0.8023, 0.4659, 0.756], ["O", 0.0224, 0.7498, 0.5851], ["Hf", 0.0745, 0.6718, 0.5252], ["Ga", 0.1126, 0.4296, 0.6354], ["O", 0.9256, 0.5948, 0.8292], ["Ga", 0.8491, 0.0793, 0.5836], ["Ga", 0.3759, 0.4834, 0.6225], ["Ga", 0.8312, 0.9154, 0.8276], ["O", 0.8914, 0.9771, 0.4697], ["O", 0.8621, 0.1914, 0.627], ["O", 0.0229, 0.2547, 0.9464], ["O", 0.366, 0.455, 0.5669], ["Ga", 0.3323, 0.5771, 0.5295], ["O", 0.5058, 0.7245, 0.8266], ["O", 0.5121, 0.3234, 0.7228], ["O", 0.3029, 0.7066, 0.9202], ["O", 0.4991, 0.9338, 0.7031], ["O", 0.6084, 0.6801, 0.8974], ["O", 0.104, 0.7954, 0.7128], ["O", 0.5026, 0.4275, 0.6465], ["Ga", 0.3762, 0.2718, 0.7426], ["O", 0.8259, 0.3373, 0.5566], ["O", 0.0154, 0.411, 0.7453], ["O", 0.7011, 0.9677, 0.8702], ["O", 0.9853, 0.1324, 0.5571], ["O", 0.3928, 0.4672, 0.49], ["O", 0.345, 0.5643, 0.8452], ["O", 0.7242, 0.8321, 0.7047], ["O", 0.8786, 0.7302, 0.7591], ["O", 0.4498, 0.6808, 0.539], ["Hf", 0.128, 0.1045, 0.9264], ["O", 0.6942, 0.2255, 0.8816], ["Ga", 0.7239, 0.7606, 0.648], ["O", 0.0928, 0.0823, 0.4722], ["Ga", 0.8999, 0.3273, 0.6073], ["O", 0.3264, 0.6252, 0.635], ["Ga", 0.6765, 0.2506, 0.5564], ["O", 0.8746, 0.0785, 0.8346], ["O", 0.8896, 0.8125, 0.8674], ["Ga", 0.287, 0.2357, 0.6564], ["O", 0.0789, 0.075, 0.752], ["O", 0.5521, 0.2888, 0.5277], ["Hf", 0.1966, 0.704, 0.6148], ["O", 0.0785, 0.2462, 0.7934], ["O", 0.6915, 0.1088, 0.6833], ["O", 0.3686, 0.3774, 0.9811], ["O", 0.5847, 0.8399, 0.5558], ["O", 0.0327, 0.5436, 0.4863], ["O", 0.9497, 0.0154, 0.9177], ["O", 0.2886, 0.2443, 0.5217], ["Hf", 0.4169, 0.8441, 0.5414], ["Hf", 0.8006, 0.0886, 0.8896], ["O", 0.2718, 0.0229, 0.6681], ["O", 0.6858, 0.0941, 0.5771], ["O", 0.0168, 0.7652, 0.9508], ["O", 0.4723, 0.3379, 0.8628], ["Ga", 0.4125, 0.3452, 0.5289], ["Ga", 0.7034, 0.7275, 0.9385], ["Hf", 0.1407, 0.209, 0.5583], ["Hf", 0.9557, 0.4095, 0.5225], ["Hf", 0.6494, 0.6781, 0.5426], ["Ga", 0.3306, 0.0135, 0.7859], ["O", 0.9827, 0.9133, 0.8061], ["O", 0.0927, 0.6505, 0.7786], ["O", 0.653, 0.8994, 0.6341], ["O", 0.6064, 0.6145, 0.4799], ["Hf", 0.0889, 0.3564, 0.9023], ["O", 0.0807, 0.305, 0.5091], ["Hf", 0.5606, 0.88, 0.842], ["O", 0.874, 0.3988, 0.4684], ["Hf", 0.8897, 0.0956, 0.6786], ["Hf", 0.9509, 0.5566, 0.7665], ["O", 0.0853, 0.1676, 0.87]]}, "definitions": "The barrier for holes is the channel's valence edge less the insulator's, and that for electrons is the insulator's conduction edge less the channel's. By our own rule, the glass's valence edge passes over one filled level for every 20 anions, which in oxides usually puts it 0.2 to 0.7 eV under the highest, and with nitrogen can put it further. Its conduction edge passes over up to as many empty levels that are spread over fewer than ten atoms.", "run_times": ["r²SCAN and HSE06 on the channel's crystal in our DFT code (8 atoms): 279 s on 16 vCPUs (AMD EPYC).", "melt, quench and vibrations of the glass with PET-MAD, 6 runs (110 atoms): 1,076 to 1,685 s each on 4 vCPUs (Intel Xeon).", "r²SCAN relaxation of the glass in our DFT code, 6 runs (110 atoms): 216 to 539 s each on 16 vCPUs (AMD EPYC).", "levels of the glass in our DFT code, once with HSE06 and twice with dielectric-dependent PBE0, 6 runs (110 atoms): 463 to 854 s each on 16 vCPUs (AMD EPYC, Intel Xeon).", "melt and quench of the insulator on the channel with PET-MAD, 10 runs (254 atoms): 666 to 1,337 s each on 16 vCPUs (AMD EPYC, Intel Xeon).", "r²SCAN relaxation of the stack in our DFT code, 10 runs (254 atoms): 360 to 1,750 s each on 16 vCPUs (AMD EPYC, Intel Xeon)."]}